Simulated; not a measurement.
{"formula": "CsYZnO3", "space_group": "Cmcm", "property": "refractive index and optical absorption", "method": {"name": "r²SCAN by independent particles, moved to HSE06's gap, without excitons, local fields, phonons or spin–orbit coupling", "program": "dft", "known_error": "In our tests on 54 crystals with direct gaps over 1.2 eV, it missed the refractive index measured below the gap by 3% on average, while Abbe numbers were about a quarter too high, and absorption near the edge was often only half the measured."}, "notes": ["The remaining notes are on the crystal's structure and ground state.", "The gap in r²SCAN is typically 20 to 30% too narrow, by our tests."], "values": {"refractive_index_at_long_wavelengths": 1.82, "electronic_permittivity": 3.31, "refractive_index_at_589_nm": 1.85, "refractive_index_at_589_nm_by_polarisation": {"along a": 1.88, "along b": 1.8, "along c": 1.87}, "birefringence_at_long_wavelengths": 0.074, "birefringence_at_589_nm": 0.078, "abbe_number": 38, "onset_of_direct_absorption_at_1_per_μm_eV": 4.78, "onset_above_band_gap_eV": 0.17, "onset_of_direct_absorption_at_10_per_μm_eV": 5.81, "direct_absorption_at_589_nm_per_μm": 0, "efficiency_of_an_ideal_solar_cell_0.5_μm_thick_by_direct_absorption_percent": 0.0}, "structure": {"cell": {"a": 3.563, "b": 13.382, "c": 9.116}, "sites": [["Cs", "4c", 0, 0.2754, 0.25], ["Y", "4a", 0, 0, 0], ["Zn", "4c", 0, 0.5529, 0.25], ["O", "4c", 0, 0.9709, 0.25], ["O", "8f", 0, 0.3975, 0.5546]], "relaxed_in": "r²SCAN", "starting_structure": "a calculated one, made by putting other elements into a structure from the Materials Project or the Crystallography Open Database and relaxing it with the learned potential PET-OMat"}, "ground_state": {"method": "r²SCAN", "program": "dft", "energy_above_hull_meV_per_atom": 22, "magnetic_order": "none"}, "notes_on_the_results": {"notes": ["Every transition is moved up by 1.02 eV, which makes the least direct gap 4.71 eV, as in HSE06. The band gap in HSE06 is 4.61 eV, and without phonons nothing is absorbed between the two.", "The transition across r²SCAN's least direct gap, at Γ, is allowed: its Kane energy 2|p|²/m is 1.44 eV, as a mean over polarisations (0.00 along a, 4.3 along b and 0.00 along c). Another strong transition lies only 0.14 eV higher, and isn't counted.", "Some polarisation reaches 1 per μm at 4.72 eV, and at 4.86 eV all of them do, a spread of 0.14 eV. By axis, it is first reached at 4.86 eV along a, 4.72 eV along b and 4.81 eV along c.", "Up to 12 eV, the mean ε₂, smoothed by 0.1 eV, has a peak of 3.9 at 8.1 eV.", "The onsets share the error of HSE06's gap. In our tests on crystals other than halides to which it gave 4 to 6 eV, HSE06 missed 14 measured band gaps by 0.4 eV on average, nearly always too narrow, and 28 edges of absorption by as much, either way."]}, "run_times": {"this_property": ["HSE06 single point with band energies (12 atoms, 24 k-points, bands at 4 k-points): 16 s on 16 vCPUs (Intel Xeon).", "r²SCAN single point with independent-particle optics (12 atoms, 96 k-points, 104 bands, k·p interpolation between the k-points): 52 s on 4 vCPUs (Intel Xeon).", "r²SCAN single point with independent-particle optics (12 atoms, 96 k-points, 1 k-point for the optics, 34 empty bands): 21 s on 4 vCPUs (Intel Xeon).", "Together these used 9.1 vCPU-minutes."]}}